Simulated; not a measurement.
{"formula": "Cs2LiGeCl5", "space_group": "Cmc2_1", "property": "Bader charges", "method": {"name": "r²SCAN+rVV10, with Bader's analysis of the density", "program": "our DFT code", "known_error": "In our tests on over 100 crystals, our DFT code's and VASP's mean charges of an element differed by 0.01 e in the median, and by about 0.3 e at most, in perchlorates, where our DFT code's match a calculation with all the electrons."}, "notes": ["Sites are numbered by element in the order of the structure's list, and are given only where an element's atoms differ by 0.05 e or more.", "A Bader charge is not an oxidation state: in a salt it's usually smaller, and in an alloy it also counts how the atoms share the space.", "Our own script averages the atoms' charges, and gives any maximum of the density on a bond between two like atoms of a non-metal or metalloid to those atoms.", "The remaining notes are on the crystal's structure and ground state.", "The gap of a halide in r²SCAN+rVV10 is typically 25 to 35% too narrow, by our tests."], "structure": {"cell": {"a": 4.143, "b": 19.417, "c": 13.486}, "sites": [["Cs", "4a", 0, 0.1009, 0], ["Cs", "4a", 0, 0.1302, 0.3912], ["Li", "4a", 0, 0.4344, 0.2252], ["Ge", "4a", 0, 0.213, 0.6725], ["Cl", "4a", 0, 0.06, 0.6374], ["Cl", "4a", 0, 0.2754, 0.0446], ["Cl", "4a", 0, 0.3109, 0.3045], ["Cl", "4a", 0, 0.3355, 0.6926], ["Cl", "4a", 0, 0.4975, 0.3679]], "relaxed_in": "r²SCAN+rVV10", "starting_structure": "a calculated one from the Alexandria database"}, "values": {"mean_charges_e": {"Cs": 0.86, "Li": 0.9, "Ge": 1.17, "Cl": -0.76}, "charges_of_unlike_sites_e": {"Cl1": -0.85, "Cl2": -0.69, "Cl3": -0.72, "Cl4": -0.69, "Cl5": -0.86}, "mean_basin_volumes_Å3": {"Cs": 36.6, "Li": 3.8, "Ge": 17.3, "Cl": 34.7}}, "ground_state": {"method": "r²SCAN+rVV10", "program": "our DFT code", "energy_above_hull_meV_per_atom": 61, "magnetic_order": "none"}, "run_times": {"this_property": ["Our DFT code, r²SCAN+rVV10 single point with Bader charges (18 atoms, 80 k-points): 21 s on 16 vCPUs (Intel Xeon)."]}}